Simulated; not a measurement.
{"material": "amorphous SiO₂/largely crystalline HfO₂ with an oxide layer of 50% Ho and 50% Lu", "family": "dipole layers between amorphous silica and largely crystalline hafnia", "design": {"dopant": "Lu", "codopant": "Ho", "share": 50}, "added_cations_1e14_per_cm2": {"Ho": 3.63, "Lu": 3.63}, "method": "Learned potentials made this structure. NEP89 quenched the two films, and PET-MAD relaxed them, and then, with every mass set to 25 u, melted the middle of the stack at 5000 K, held it at 3200 K for 4.5 ps, cooled it to 1400 K in 9 ps and then to 100 K, and relaxed it. r²SCAN in our DFT code at 500 eV (PAW, Γ point, dipole correction) then relaxed it for up to 12 steps, towards 0.12 eV/Å. Atoms tagged 0 stayed where the potentials put them, and those tagged 2 moved as one body. The undoped stacks' and crystalline oxides' values were calculated beforehand in our DFT code, with the same PAW files. A threshold shift is the vacuum step of a blank, which is the same stack with a layer of HfO₂, less this stack's. The learned potential is poor for open 4f shells, so it melted Y in place of Ho, and only the DFT relaxation tells the two apart. There Ho is trivalent, with its 4f electrons held in the core, so their levels are left out of the gap.", "check_against_measurements": "This method missed its check: for six elements, differences between mean shifts were 0.32 V off, where 0.25 was allowed and predicting no change gives 0.44. That supports a large change's direction, and not its size. The other quantities are unchecked. No measured shift was compared for Ho. No measured shift was compared for Lu.", "limits": "There is no silicon channel, gate metal or fixed charge, and the layer was put at the interface by hand. The potentials have no explicit long-range electrostatics. PET-MAD's energies favour large dipoles more than r²SCAN's do, so it probably exaggerates differences between layers. The slab's free faces can set its gap. The melt's height is fixed by an assumed volume for each oxide, which the added thickness mostly repeats.", "note": "This is one small glass. Its step scatters from glass to glass by 0.6 to 1.2 V, depending on the layer, so only the mean of many is a prediction. A state's shares are as our DFT code divides it among the atoms, and another division would give other shares.", "caution": "Some of these results are doubtful; see the notes after them.", "zero_of_the_shifts": "The blank only adds HfO₂ to HfO₂, which should shift nothing, yet its vacuum step lies 0.26 ± 0.05 V from that of the stack with no layer, for an unknown cause. So the zero of these shifts is unsure by about that much, and those from the blank were mostly more negative than the measured ones. This layer's mean shift is negative from the blank and positive from the stack with no layer, so the calculation doesn't show which way it moves a threshold.", "threshold_shift_of_all_cells_V": {"mean": -0.219, "standard_error": 0.072, "cells": 128, "mean_from_the_stack_with_no_layer": 0.046}, "r2SCAN": {"vacuum_step_hafnia_less_silica_eV": -1.096, "slab_gap_eV": 4.103, "highest_filled_state_shares": {"O": 0.91, "Si": 0.02, "Hf": 0.0, "Lu": 0.05, "Ho": 0.01}, "lowest_empty_state_shares": {"O": 0.58, "Si": 0.04, "Hf": 0.14, "Lu": 0.1, "Ho": 0.15}, "threshold_shift_V": -0.695, "largest_force_left_eV_per_angstrom": 0.085, "dopants": {"Ho": {"effective_coordination_number": 5.4, "oxygen_bond_angstrom": 2.269, "share_of_its_oxygens_on_Si": 0.5, "share_of_its_oxygens_on_Hf": 0.5}, "Lu": {"effective_coordination_number": 4.73, "oxygen_bond_angstrom": 2.156, "share_of_its_oxygens_on_Si": 0.67, "share_of_its_oxygens_on_Hf": 0.28}}, "Si_O_Si_bridges": 41, "oxygens_on_one_Si": 15, "O_O_bonds": 0}, "structure_from_the_learned_potentials": {"cell_angstrom": [10.5, 10.5, 29.0], "elements": "O O Si O Si O Si O O O O Si O Si O O Si O O O O O O Si O O O O Si O O O Si Si Si O O Si O O Si O Si O O Si Si O O Si O Si Si O Si Si O O O O O O O O O O O Si O O Si Si Hf O O Hf O Hf Hf O O O O O O Hf O Hf O O O O O Hf Hf O Hf Hf O O Hf Hf O O Hf Hf Hf O O Hf O Hf O O O O O O Hf Hf O O O Hf O Hf O O O O O O O O O O O O Hf O O O Hf Hf O Lu O Lu Ho Ho O O O Lu O Ho O Lu O O O O O Ho", "tags": "11100011000100101010111111001111011110100100110001010000101110011011010122222211221222221121222212211121121121211122221212121121112111112112112111111111111111111111", "positions_angstrom": [[7.459, 2.964, 10.311], [3.267, 5.222, 10.221], [0.857, 7.874, 11.298], [10.055, 2.446, 8.988], [4.059, 4.326, 6.038], [10.076, 6.903, 7.829], [1.516, 8.108, 13.868], [6.357, 1.06, 11.644], [9.13, 8.247, 5.951], [6.52, 6.773, 7.792], [8.006, 0.011, 5.883], [4.8, 0.777, 11.727], [5.602, 4.932, 5.972], [1.937, 6.441, 5.73], [1.32, 7.619, 9.771], [5.473, 0.71, 6.62], [4.226, 8.592, 10.708], [7.048, 4.171, 8.024], [8.344, 6.571, 12.049], [9.766, 10.467, 7.736], [8.681, 0.593, 10.236], [5.578, 8.076, 9.95], [3.94, 1.241, 10.452], [2.996, 0.498, 9.35], [6.325, 5.254, 10.51], [9.979, 8.693, 11.292], [3.003, 5.303, 5.192], [2.064, 6.485, 7.355], [7.758, 1.624, 11.113], [7.215, 3.474, 16.772], [4.921, 3.368, 9.335], [1.701, 8.886, 12.387], [3.913, 1.186, 6.464], [8.515, 8.053, 11.419], [6.421, 3.984, 9.552], [4.602, 9.684, 11.865], [0.85, 6.512, 12.104], [9.46, 9.825, 6.246], [3.924, 7.316, 11.639], [7.665, 1.368, 8.077], [1.809, 9.397, 5.987], [8.042, 7.888, 9.848], [6.841, 5.403, 6.969], [6.835, 9.361, 7.996], [7.669, 9.034, 12.401], [0.916, 2.298, 9.902], [6.793, 7.977, 8.851], [0.389, 10.054, 5.462], [3.007, 0.001, 5.755], [4.033, 2.66, 14.268], [3.948, 2.685, 5.746], [3.463, 4.117, 9.111], [1.074, 7.456, 8.19], [0.328, 6.162, 5.425], [9.141, 1.09, 8.752], [9.542, 6.713, 6.303], [0.122, 1.053, 13.679], [3.537, 4.511, 7.518], [4.119, 1.383, 13.069], [5.296, 2.414, 15.257], [2.088, 3.212, 9.329], [3.166, 1.264, 7.91], [1.465, 8.93, 7.55], [0.58, 2.53, 11.48], [3.38, 9.411, 9.564], [2.218, 7.992, 5.225], [8.641, 1.765, 12.469], [6.925, 2.635, 15.373], [8.254, 5.712, 6.19], [1.451, 0.743, 9.795], [6.946, 0.243, 7.126], [10.135, 2.407, 12.84], [9.83, 8.884, 23.371], [2.826, 2.387, 21.802], [8.075, 4.791, 23.798], [8.079, 0.977, 22.282], [9.824, 2.389, 21.799], [4.577, 0.977, 22.286], [4.454, 5.336, 18.286], [8.456, 6.023, 15.92], [2.827, 7.635, 21.786], [1.078, 10.029, 23.803], [8.067, 6.608, 20.231], [8.081, 10.033, 23.804], [9.828, 5.107, 21.983], [6.329, 8.886, 23.375], [6.327, 10.362, 21.993], [1.08, 6.222, 22.266], [2.696, 2.078, 14.953], [7.946, 3.69, 19.474], [4.575, 10.032, 23.808], [1.047, 9.038, 19.925], [9.833, 7.635, 21.783], [2.829, 3.64, 23.384], [6.328, 3.643, 23.379], [8.076, 2.347, 23.755], [2.865, 2.64, 19.592], [9.826, 3.641, 23.381], [9.83, 10.361, 21.987], [6.526, 6.135, 18.138], [4.551, 10.348, 18.501], [8.201, 4.844, 17.828], [4.579, 2.345, 23.759], [1.075, 3.696, 19.883], [6.403, 7.725, 19.585], [1.078, 0.976, 22.281], [9.822, 2.512, 19.587], [1.016, 6.476, 20.09], [1.078, 7.586, 23.741], [9.712, 7.847, 19.684], [1.078, 4.785, 23.799], [1.048, 5.212, 18.428], [2.769, 4.094, 18.077], [6.192, 1.035, 18.149], [6.328, 5.108, 21.978], [8.081, 7.593, 23.737], [6.323, 2.388, 21.799], [2.83, 5.105, 21.985], [2.792, 7.93, 19.748], [8.079, 6.226, 22.264], [9.929, 1.077, 18.115], [4.58, 4.789, 23.8], [8.046, 8.965, 19.323], [2.828, 8.884, 23.374], [4.589, 8.988, 19.956], [9.85, 7.513, 16.305], [1.074, 2.342, 23.756], [4.615, 6.443, 20.038], [9.605, 6.466, 18.202], [8.136, 1.258, 20.17], [6.33, 7.638, 21.785], [5.882, 8.865, 17.701], [1.078, 1.211, 20.116], [2.462, 6.849, 14.179], [2.789, 6.556, 18.309], [1.0, 6.379, 16.518], [4.582, 7.592, 23.737], [8.2, 8.861, 15.812], [6.413, 2.328, 19.698], [2.828, 10.36, 21.99], [3.885, 4.02, 13.463], [4.56, 1.196, 20.159], [4.578, 6.224, 22.264], [1.11, 10.45, 18.486], [10.07, 3.832, 13.501], [2.154, 0.5, 13.804], [10.439, 8.15, 14.387], [6.096, 6.687, 11.94], [8.006, 10.373, 17.547], [2.768, 5.478, 12.296], [7.348, 3.552, 14.144], [7.671, 1.137, 15.436], [6.446, 6.438, 13.97], [2.826, 7.427, 16.282], [2.197, 9.23, 14.922], [8.671, 10.19, 13.991], [4.85, 3.634, 19.373], [8.446, 5.233, 13.805], [2.831, 9.138, 17.946], [10.009, 3.909, 17.94], [2.839, 1.138, 18.221], [10.264, 8.964, 17.684], [4.538, 6.222, 16.441], [6.462, 7.188, 15.957]]}, "structure_after_r2SCAN": {"cell_angstrom": [10.5, 10.5, 29.0], "elements": "O O Si O Si O Si O O O O Si O Si O O Si O O O O O O Si O O O O Si O O O Si Si Si O O Si O O Si O Si O O Si Si O O Si O Si Si O Si Si O O O O O O O O O O O Si O O Si Si Hf O O Hf O Hf Hf O O O O O O Hf O Hf O O O O O Hf Hf O Hf Hf O O Hf Hf O O Hf Hf Hf O O Hf O Hf O O O O O O Hf Hf O O O Hf O Hf O O O O O O O O O O O O Hf O O O Hf Hf O Lu O Lu Ho Ho O O O Lu O Ho O Lu O O O O O Ho", "tags": "11100011000100101010111111001111011110100100110001010000101110011011010122222211221222221121222212211121121121211122221212121121112111112112112111111111111111111111", "positions_angstrom": [[7.449, 2.993, 10.299], [3.186, 5.253, 10.193], [0.919, 8.114, 11.212], [10.055, 2.446, 8.988], [4.059, 4.326, 6.038], [10.076, 6.903, 7.829], [1.586, 8.104, 13.61], [6.414, 1.059, 11.656], [9.13, 8.247, 5.951], [6.52, 6.773, 7.792], [8.006, 0.011, 5.883], [4.856, 0.781, 11.697], [5.602, 4.932, 5.972], [1.937, 6.441, 5.73], [1.337, 7.582, 9.764], [5.473, 0.71, 6.62], [4.24, 8.61, 10.695], [7.048, 4.171, 8.024], [8.507, 6.61, 11.95], [9.766, 10.467, 7.736], [8.68, 0.606, 10.232], [5.586, 8.111, 9.926], [4.007, 1.228, 10.407], [3.015, 0.5, 9.344], [6.354, 5.312, 10.457], [10.008, 8.849, 11.169], [3.003, 5.303, 5.192], [2.064, 6.485, 7.355], [7.783, 1.665, 11.098], [7.298, 3.554, 16.637], [4.91, 3.412, 9.365], [1.813, 9.124, 12.205], [3.913, 1.186, 6.464], [8.59, 8.104, 11.353], [6.418, 4.012, 9.543], [4.663, 9.688, 11.844], [0.976, 6.891, 12.258], [9.46, 9.825, 6.246], [3.962, 7.311, 11.596], [7.665, 1.368, 8.077], [1.809, 9.397, 5.987], [8.064, 7.903, 9.811], [6.841, 5.403, 6.969], [6.835, 9.361, 7.996], [7.708, 9.032, 12.344], [0.934, 2.3, 9.876], [6.793, 7.977, 8.851], [0.389, 10.054, 5.462], [3.007, 0.001, 5.755], [4.075, 2.706, 14.187], [3.948, 2.685, 5.746], [3.45, 4.138, 9.108], [1.074, 7.456, 8.19], [0.328, 6.162, 5.425], [9.141, 1.09, 8.752], [9.542, 6.713, 6.303], [0.136, 1.116, 13.662], [3.537, 4.511, 7.518], [4.172, 1.426, 13.006], [5.352, 2.48, 15.164], [2.099, 3.202, 9.284], [3.166, 1.264, 7.91], [1.465, 8.93, 7.55], [0.655, 2.544, 11.46], [3.367, 9.407, 9.562], [2.218, 7.992, 5.225], [8.703, 1.847, 12.412], [6.989, 2.691, 15.252], [8.254, 5.712, 6.19], [1.473, 0.745, 9.794], [6.946, 0.243, 7.126], [10.19, 2.461, 12.804], [9.975, 8.968, 23.056], [2.971, 2.471, 21.487], [8.22, 4.875, 23.483], [8.223, 1.061, 21.968], [9.969, 2.473, 21.484], [4.722, 1.061, 21.971], [4.589, 5.422, 17.992], [8.568, 6.12, 15.727], [2.971, 7.719, 21.471], [1.223, 10.113, 23.488], [8.205, 6.667, 19.907], [8.226, 10.117, 23.489], [9.973, 5.192, 21.668], [6.473, 8.97, 23.06], [6.471, 10.446, 21.679], [1.224, 6.306, 21.951], [2.741, 2.132, 14.872], [8.111, 3.782, 19.268], [4.719, 10.116, 23.494], [1.196, 9.138, 19.651], [9.978, 7.719, 21.468], [2.973, 3.724, 23.069], [6.472, 3.728, 23.064], [8.22, 2.431, 23.44], [3.022, 2.728, 19.276], [9.971, 3.725, 23.066], [9.974, 10.446, 21.672], [6.65, 6.24, 17.861], [4.69, 10.432, 18.216], [8.329, 4.96, 17.654], [4.724, 2.429, 23.444], [1.23, 3.784, 19.578], [6.53, 7.82, 19.302], [1.223, 1.06, 21.966], [9.974, 2.606, 19.283], [1.15, 6.567, 19.786], [1.222, 7.67, 23.427], [9.862, 7.948, 19.397], [1.223, 4.869, 23.484], [1.19, 5.293, 18.128], [2.914, 4.177, 17.771], [6.34, 1.09, 17.869], [6.473, 5.192, 21.663], [8.225, 7.677, 23.422], [6.468, 2.472, 21.484], [2.974, 5.189, 21.67], [2.93, 8.022, 19.457], [8.223, 6.31, 21.949], [10.089, 1.18, 17.802], [4.724, 4.873, 23.485], [8.173, 9.046, 19.059], [2.972, 8.968, 23.059], [4.718, 9.092, 19.686], [9.97, 7.615, 16.076], [1.218, 2.426, 23.441], [4.757, 6.535, 19.741], [9.754, 6.555, 17.939], [8.282, 1.321, 19.827], [6.475, 7.722, 21.47], [5.982, 8.916, 17.441], [1.221, 1.304, 19.81], [2.65, 6.938, 14.009], [2.925, 6.628, 18.041], [1.127, 6.487, 16.249], [4.726, 7.676, 23.422], [8.305, 8.955, 15.65], [6.56, 2.421, 19.383], [2.972, 10.444, 21.675], [3.924, 4.054, 13.351], [4.708, 1.291, 19.85], [4.723, 6.308, 21.949], [1.255, 10.545, 18.201], [10.18, 3.911, 13.423], [2.174, 0.553, 13.692], [10.524, 8.306, 14.204], [6.172, 6.764, 11.877], [8.182, 10.487, 17.361], [2.79, 5.508, 12.269], [7.395, 3.587, 13.999], [7.749, 1.206, 15.285], [6.558, 6.46, 13.853], [2.966, 7.551, 16.051], [2.279, 9.256, 14.722], [8.742, 10.246, 13.881], [4.996, 3.72, 19.073], [8.504, 5.275, 13.702], [2.963, 9.226, 17.668], [10.127, 4.01, 17.667], [2.984, 1.226, 17.922], [10.388, 9.06, 17.45], [4.681, 6.337, 16.179], [6.601, 7.3, 15.799]]}, "notes_on_the_results": {"known_limit": "Where our DFT code holds a lanthanide's 4f shell in the core, it uses pslibrary's PAW files with an added f projector. That projector was set by agreement with VASP, so a repeat in VASP isn't wholly independent. "}, "run_times": ["melt and quench of 2 cells with the learned potential PET-MAD, 64 runs (164 atoms): 3,390 to 8,119 s each on 4 vCPUs (AMD EPYC).", "r²SCAN relaxation in our DFT code, 128 runs (164 atoms): 139 to 1,400 s each on 16 vCPUs (AMD EPYC, Intel Xeon).", "HSE06 single point in our DFT code, 4 runs (164 atoms): 642 to 1,086 s each on 16 vCPUs (AMD EPYC, Intel Xeon)."]}